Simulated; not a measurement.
{"formula": "BaAg2P4", "space_group": "Fddd", "property": "optical response and colour of a metal", "method": {"name": "r²SCAN", "program": "dft", "known_error": "In our tests on 21 metals, its reflectance near 633 nm missed the measured one by 4 percentage points in the median, but by 19 to 28 in copper, TiN and AuAl₂, and in an earlier test by 38 in VN."}, "notes": ["The spectrum is that of independent particles, without local fields or spin–orbit coupling. The free electrons' damping isn't calculated, but taken as 0.1 eV. The transitions between bands are smeared by 0.1 eV, and their lifetimes, which would smooth peaks and dips, are left out.", "A reflectance is a flat surface's at normal incidence, and the colour is that of its mirror reflection in daylight. They and ε are means over polarisations. The film is free-standing and has that mean ε, and the sunlight is AM1.5G. The sphere is far smaller than the wavelength, and a value for a range is a mean over photon energy.", "r²SCAN puts the filled d bands of Ag too high, so any transitions from them begin too low, in a true metal by some tenths of an eV."], "caution": "Some of these results are doubtful; see the notes after them.", "structure": {"origin_choice": 2, "cell": {"a": 5.645, "b": 10.609, "c": 20.48}, "sites": [["Ba", "8a", 0.125, 0.125, 0.125], ["Ag", "16g", 0.125, 0.125, 0.5015], ["P", "32h", 0.0437, 0.3153, 0.5772]], "relaxed_in": "r²SCAN", "starting_structure": "a calculated one, made by putting other elements into a structure from the Materials Project or the Crystallography Open Database and relaxing it with the learned potential PET-OMat"}, "values": {"unscreened_plasma_energy_of_free_electrons_eV": null, "polarisation_of_plasmon_and_onset": "none, as they are those of the mean ε", "lowest_plasmon_eV": null, "interband_onset_eV": null, "reflectance_percent": {"450 nm": 41, "550 nm": 36, "633 nm": 34, "650 nm": 33}, "permittivity_at_633_nm": {"ε1": 12, "ε2": 5.8}, "interband_ε2": {"0.5 eV": 6.0, "0.75 eV": 5.3, "1 eV": 5.7, "1.25 eV": 5.7, "1.5 eV": 5.2, "2 eV": 5.9, "3 eV": 12, "5 eV": 8.9}, "colour_CIELAB": {"L*": 67, "a*": -1, "b*": -6, "C*": 6}, "sunlight_absorbed_by_an_opaque_piece_percent": 65, "daylight_through_a_10_nm_film_percent": 42, "width_of_hyperbolic_range_eV": 0.0, "absorption_of_a_small_sphere_in_water_um2_per_um3": {"400 to 700 nm": 7.4, "700 to 1350 nm": 3.3}, "mean_interband_ε2_from_800_to_2500_nm": 5.6}, "ground_state": {"method": "r²SCAN", "program": "dft", "energy_above_hull_meV_per_atom": 34, "magnetic_order": "none"}, "notes_on_the_results": {"notes": ["In this method it is a semimetal, whose few free carriers depend on how the Fermi level is smeared. Their plasma energy comes out about 1.4 eV (1.3 along a, 1.6 along b and 1.4 along c), which is too rough to count as a value, and the plasmon gets none either.", "Up to 8 eV, the mean ε₂ of the transitions between bands has a local peak of 13 at 3.6 eV. It is already over 1 at 0.3 eV, the lowest energy that is looked at, so no onset is given.", "At 633 nm, depending on the polarisation, it reflects 38% along a, 28% along b and 34% along c, a contrast of 10 points.", "The absorption of a small sphere of it in water has no strong, clear peak between 0.5 and 5 eV, but rises to 51 μm² per μm³ by 5 eV. The sphere's plasmon needs ε₁ near −3.5 and a small ε₂.", "From 4.25 eV to 6.38 eV, ε₁ is negative for one polarisation and positive for another, and that is the widest of several such stretches. But to count as hyperbolic it has to be larger in size than ε₂ in both, and no such range is 0.05 eV wide. Within that stretch it comes nearest at 5.92 eV, where ε is −1.5 + 5.8i along a, 1.7 + 6.6i along b and −0.31 + 6.6i along c."]}, "run_times": {"this_property": ["r²SCAN single point with independent-particle optics (14 atoms, 240 k-points, 120-point k-mesh for the optics, 166 bands, k·p interpolation between the k-points): 32 s on 16 vCPUs (AMD EPYC)."]}}